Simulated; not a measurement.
{"series": "Wet etching by water, with 3 further water molecules: M(OH)₂(H₂O)–SbH₂", "what_changes": "the element M", "about": "These values are gathered from the members' own records, and the series may have further members that aren't given here. A pair of members is compared in the methods that have both. The methods disagree on it if two put it in opposite orders, each by more than any stated margin, and it's otherwise too close to tell if one is within that margin. Signs are counted likewise. A percentage is null where the mean size is within the margin. Agreement between methods doesn't show that they're right.", "quantities": [{"quantity": "the free-energy barrier at 25 °C, in kJ/mol, as the largest rise from the separate reactants, their complex or an intermediate", "methods_and_checks": ["Each cluster is a free molecule, whose name gives the bond that breaks after a dash, or as atoms 1 and 2 of its SMILES, and one step's rate isn't a film's etch rate. The functionals' values are def2-TZVPD single points by PySCF 2.15.1, in SMD water unless another continuum is named, on B3LYP-D4's structures, which a learned potential proposed, and with B3LYP-D4's vibrations. Any CCSD(T) is Psi4 1.11's DLPNO, with MP2's correction to the basis limit and ωB97M-V's solvation. The separate reactants are the cluster alone, and the etchant with its waters, each at 1 mol/L but for water, which is pure. Every method's barrier is along the path whose top is the lowest found by ωB97M-V, though it may start from a minimum beside that path, and every method's highest free energy is on that same path, which needn't be the lowest by the other methods. These calculations missed their check against measurements. ωB97M-V's barriers are 13 kJ/mol (17%) off on average for molecules in water, and order 49 of 53 clearly different pairs rightly, but its differences are about as far off as the measured ones are large. Against films' etch rates it's 27 kJ/mol (30%) off for Si, Ge and their compounds, and 44 (54%) too low for metals' oxides. It orders only 24 of 35 clear pairs of films rightly, and wrongly makes nitride faster than silica in dilute HF, and Ge slower than Si in H₂O₂.", "A metal starts with at most four neighbours here, fewer than it has in many solids, and so may react far more easily than its film. Its levels include its uptake of water, which is taken to be fast, so they aren't like for like with a nonmetal's. It can take up only the case's own few waters, which it shares with any second metal, so it may still have too few."], "members": [{"member": "Al(OH)₂(H₂O)–SbH₂", "note": "Hydrolysis.", "ωB97M-V": 19.6, "PBE0-D3(BJ)": 27.1, "r²SCAN-D4": 21.9, "LC-ωPBE-D3(BJ)": 29.7, "ωB97M-V in C-PCM": 26.5}, {"member": "Ga(OH)₂(H₂O)–SbH₂", "note": "Hydrolysis.", "ωB97M-V": 103.8, "PBE0-D3(BJ)": 95.0, "r²SCAN-D4": 93.7, "LC-ωPBE-D3(BJ)": 87.5, "ωB97M-V in C-PCM": 118.7}, {"member": "In(OH)₂(H₂O)–SbH₂", "note": "Hydrolysis. Its record lists a doubt.", "ωB97M-V": 117.8, "PBE0-D3(BJ)": 133.8, "r²SCAN-D4": 115.2, "LC-ωPBE-D3(BJ)": 117.6, "ωB97M-V in C-PCM": 119.8}], "agreement": {"margin": 4.0, "all methods": {"on_each_member's_sign": {"agree": 3, "disagree": 0}, "on_each_pair's_order": {"agree": 2, "disagree": 0, "too_close_to_tell": 1}}, "PBE0-D3(BJ) against ωB97M-V": {"on_each_member's_sign": {"agree": 3, "disagree": 0}, "on_each_pair's_order": {"agree": 3, "disagree": 0}, "mean_difference": 4.9, "mean_absolute_difference_as_percent_of_the_mean_size": 13.4, "mean_absolute_difference_in_changes_between_members_as_percent_of_their_mean_size": 25.3}, "r²SCAN-D4 against ωB97M-V": {"on_each_member's_sign": {"agree": 3, "disagree": 0}, "on_each_pair's_order": {"agree": 3, "disagree": 0}, "mean_difference": -3.47, "mean_absolute_difference_as_percent_of_the_mean_size": 6.2, "mean_absolute_difference_in_changes_between_members_as_percent_of_their_mean_size": 12.6}, "LC-ωPBE-D3(BJ) against ωB97M-V": {"on_each_member's_sign": {"agree": 3, "disagree": 0}, "on_each_pair's_order": {"agree": 3, "disagree": 0}, "mean_difference": -2.13, "mean_absolute_difference_as_percent_of_the_mean_size": 11.0, "mean_absolute_difference_in_changes_between_members_as_percent_of_their_mean_size": 26.9}, "ωB97M-V in C-PCM against ωB97M-V": {"on_each_member's_sign": {"agree": 3, "disagree": 0}, "on_each_pair's_order": {"agree": 2, "disagree": 0, "too_close_to_tell": 1}, "mean_difference": 7.93, "mean_absolute_difference_as_percent_of_the_mean_size": 9.9, "mean_absolute_difference_in_changes_between_members_as_percent_of_their_mean_size": 13.1}}}, {"quantity": "the path's highest free energy above the separate reactants at 25 °C, in kJ/mol", "methods_and_checks": ["Each cluster is a free molecule, whose name gives the bond that breaks after a dash, or as atoms 1 and 2 of its SMILES, and one step's rate isn't a film's etch rate. The functionals' values are def2-TZVPD single points by PySCF 2.15.1, in SMD water unless another continuum is named, on B3LYP-D4's structures, which a learned potential proposed, and with B3LYP-D4's vibrations. Any CCSD(T) is Psi4 1.11's DLPNO, with MP2's correction to the basis limit and ωB97M-V's solvation. The separate reactants are the cluster alone, and the etchant with its waters, each at 1 mol/L but for water, which is pure. Every method's barrier is along the path whose top is the lowest found by ωB97M-V, though it may start from a minimum beside that path, and every method's highest free energy is on that same path, which needn't be the lowest by the other methods. These calculations missed their check against measurements. ωB97M-V's barriers are 13 kJ/mol (17%) off on average for molecules in water, and order 49 of 53 clearly different pairs rightly, but its differences are about as far off as the measured ones are large. Against films' etch rates it's 27 kJ/mol (30%) off for Si, Ge and their compounds, and 44 (54%) too low for metals' oxides. It orders only 24 of 35 clear pairs of films rightly, and wrongly makes nitride faster than silica in dilute HF, and Ge slower than Si in H₂O₂.", "A metal starts with at most four neighbours here, fewer than it has in many solids, and so may react far more easily than its film. Its levels include its uptake of water, which is taken to be fast, so they aren't like for like with a nonmetal's. It can take up only the case's own few waters, which it shares with any second metal, so it may still have too few."], "members": [{"member": "Al(OH)₂(H₂O)–SbH₂", "ωB97M-V": 9.3, "PBE0-D3(BJ)": 7.0, "r²SCAN-D4": 0.8, "LC-ωPBE-D3(BJ)": 16.7, "ωB97M-V in C-PCM": 4.5}, {"member": "Ga(OH)₂(H₂O)–SbH₂", "ωB97M-V": 100.6, "PBE0-D3(BJ)": 84.1, "r²SCAN-D4": 79.2, "LC-ωPBE-D3(BJ)": 84.3, "ωB97M-V in C-PCM": 104.0}, {"member": "In(OH)₂(H₂O)–SbH₂", "ωB97M-V": 114.1, "PBE0-D3(BJ)": 120.5, "r²SCAN-D4": 99.2, "LC-ωPBE-D3(BJ)": 113.1, "ωB97M-V in C-PCM": 105.3}], "agreement": {"margin": 4.0, "all methods": {"on_each_member's_sign": {"agree": 2, "disagree": 0, "too_close_to_tell": 1}, "on_each_pair's_order": {"agree": 2, "disagree": 0, "too_close_to_tell": 1}}, "PBE0-D3(BJ) against ωB97M-V": {"on_each_member's_sign": {"agree": 3, "disagree": 0}, "on_each_pair's_order": {"agree": 3, "disagree": 0}, "mean_difference": -4.13, "mean_absolute_difference_as_percent_of_the_mean_size": 11.3, "mean_absolute_difference_in_changes_between_members_as_percent_of_their_mean_size": 21.9}, "r²SCAN-D4 against ωB97M-V": {"on_each_member's_sign": {"agree": 2, "disagree": 0, "too_close_to_tell": 1}, "on_each_pair's_order": {"agree": 3, "disagree": 0}, "mean_difference": -14.9, "mean_absolute_difference_as_percent_of_the_mean_size": 20.0, "mean_absolute_difference_in_changes_between_members_as_percent_of_their_mean_size": 12.3}, "LC-ωPBE-D3(BJ) against ωB97M-V": {"on_each_member's_sign": {"agree": 3, "disagree": 0}, "on_each_pair's_order": {"agree": 3, "disagree": 0}, "mean_difference": -3.3, "mean_absolute_difference_as_percent_of_the_mean_size": 11.0, "mean_absolute_difference_in_changes_between_members_as_percent_of_their_mean_size": 22.6}, "ωB97M-V in C-PCM against ωB97M-V": {"on_each_member's_sign": {"agree": 3, "disagree": 0}, "on_each_pair's_order": {"agree": 2, "disagree": 0, "too_close_to_tell": 1}, "mean_difference": -3.4, "mean_absolute_difference_as_percent_of_the_mean_size": 7.6, "mean_absolute_difference_in_changes_between_members_as_percent_of_their_mean_size": 11.6}}}, {"quantity": "the free energy of the whole reaction with the neutral reagent, between separate molecules with no explicit water at 25 °C, in kJ/mol", "methods_and_checks": ["Each cluster is a free molecule, whose name gives the bond that breaks after a dash, or as atoms 1 and 2 of its SMILES, and one step's rate isn't a film's etch rate. The functionals' values are def2-TZVPD single points by PySCF 2.15.1, in SMD water unless another continuum is named, on B3LYP-D4's structures, which a learned potential proposed, and with B3LYP-D4's vibrations. Any CCSD(T) is Psi4 1.11's DLPNO, with MP2's correction to the basis limit and ωB97M-V's solvation. The separate reactants are the cluster alone, and the etchant with its waters, each at 1 mol/L but for water, which is pure.", "Against eight measured equilibria, ωB97M-V's net reactions are 28 kJ/mol (109%) too favourable for the four in which HF replaces a borate's OH, and 6 (47%) off on average for the rest."], "members": [{"member": "Al(OH)₂(H₂O)–SbH₂", "ωB97M-V": -87.1, "PBE0-D3(BJ)": -72.1, "r²SCAN-D4": -87.2, "LC-ωPBE-D3(BJ)": -78.2, "CCSD(T)": -83.8, "ωB97M-V in C-PCM": -84.8}, {"member": "Ga(OH)₂(H₂O)–SbH₂", "ωB97M-V": -0.1, "PBE0-D3(BJ)": 10.8, "r²SCAN-D4": 0.5, "LC-ωPBE-D3(BJ)": -0.6, "CCSD(T)": 2.2, "ωB97M-V in C-PCM": -0.3}, {"member": "In(OH)₂(H₂O)–SbH₂", "ωB97M-V": 53.5, "PBE0-D3(BJ)": 65.9, "r²SCAN-D4": 56.3, "LC-ωPBE-D3(BJ)": 48.9, "CCSD(T)": 53.3, "ωB97M-V in C-PCM": 54.7}], "agreement": {"margin": 4.0, "all methods": {"on_each_member's_sign": {"agree": 2, "disagree": 0, "too_close_to_tell": 1}, "on_each_pair's_order": {"agree": 3, "disagree": 0}}, "PBE0-D3(BJ) against ωB97M-V": {"on_each_member's_sign": {"agree": 2, "disagree": 0, "too_close_to_tell": 1}, "on_each_pair's_order": {"agree": 3, "disagree": 0}, "mean_difference": 12.8, "mean_absolute_difference_as_percent_of_the_mean_size": 27.2, "mean_absolute_difference_in_changes_between_members_as_percent_of_their_mean_size": 2.9}, "r²SCAN-D4 against ωB97M-V": {"on_each_member's_sign": {"agree": 2, "disagree": 0, "too_close_to_tell": 1}, "on_each_pair's_order": {"agree": 3, "disagree": 0}, "mean_difference": 1.1, "mean_absolute_difference_as_percent_of_the_mean_size": 2.5, "mean_absolute_difference_in_changes_between_members_as_percent_of_their_mean_size": 2.1}, "LC-ωPBE-D3(BJ) against ωB97M-V": {"on_each_member's_sign": {"agree": 2, "disagree": 0, "too_close_to_tell": 1}, "on_each_pair's_order": {"agree": 3, "disagree": 0}, "mean_difference": 1.27, "mean_absolute_difference_as_percent_of_the_mean_size": 10.0, "mean_absolute_difference_in_changes_between_members_as_percent_of_their_mean_size": 9.6}, "CCSD(T) against ωB97M-V": {"on_each_member's_sign": {"agree": 2, "disagree": 0, "too_close_to_tell": 1}, "on_each_pair's_order": {"agree": 3, "disagree": 0}, "mean_difference": 1.8, "mean_absolute_difference_as_percent_of_the_mean_size": 4.1, "mean_absolute_difference_in_changes_between_members_as_percent_of_their_mean_size": 2.5}, "ωB97M-V in C-PCM against ωB97M-V": {"on_each_member's_sign": {"agree": 2, "disagree": 0, "too_close_to_tell": 1}, "on_each_pair's_order": {"agree": 3, "disagree": 0}, "mean_difference": 1.1, "mean_absolute_difference_as_percent_of_the_mean_size": 2.6, "mean_absolute_difference_in_changes_between_members_as_percent_of_their_mean_size": 1.8}}}]}